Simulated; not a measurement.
{"formula": "SmPO4", "space_group": "P6_422", "property": "lattice thermal conductivity", "of": {"temperature_K": 600}, "method": {"name": "the phonons' Boltzmann equation with three-phonon, four-phonon and isotope scattering, and wave-like tunnelling between branches, on forces from r²SCAN", "program": "Our DFT code, phono3py 4.13 and FourPhonon 1.3, with our own scripts for the force constants", "known_error": "In our test of r²SCAN near 300 K on 44 crystals that are bonded in three dimensions, it lay typically 13% above single crystals' measured values and 50% above polycrystals', and one in ten was off by a factor of 2."}, "notes": ["The conductivity is a mean over directions, for the perfect lattice as it is at 0 K, whether or not that survives to this temperature.", "The force constants were fitted to the forces in 78 randomly displaced supercells, with Born charges found by perturbation theory in our DFT code with r²SCAN.", "The strongest bonds set the cubic forces' share, which says little of a loosely held atom.", "The carriers' medians are weighted by the heat that each mode carries, and that of the free path needn't be the product of the other two. These medians follow whichever modes still carry the heat, so more scattering can raise them.", "Branches are counted from the lowest at each wavevector.", "The phonons' mesh has 441 wavevectors, and a listed mode's share of the heat is that of all its equivalent wavevectors together. The modes nearest Γ also stand for the longer waves that the mesh misses, so their shares, and those of the lowest frequencies, depend on the mesh.", "Tunnelling between branches is in the conductivity, and is left out of the shares of the heat and of the medians.", "The 4f levels of Sm, which scatter phonons and hold heat in a real crystal, are left out.", "Wavevectors q are in the reciprocal axes of the conventional cell.", "Our tests of these vibrations against measurement had no crystal with a partly filled 4f shell in the core.", "The remaining notes are on the crystal's structure and ground state.", "A real form can lie above another if it is made at high pressure or temperature. DFT can also misrank two forms, as r²SCAN puts rutile above anatase, and hcp Co above bcc.", "Sm is calculated as trivalent, with its 4f electrons held in the core, so their moment and levels are left out. Its PAW file is pslibrary's, regenerated with an added f projector that was set by agreement with VASP.", "Sm's empty 4f level may really lie below the conduction band, and narrow the gap.", "The gap in r²SCAN is usually too narrow, unless a real 4f level lies inside it."], "caution": "Some of these results are doubtful; see the notes after them.", "values": {"conductivity_W_per_m_K": 2.3, "conductivity_by_axis_W_per_m_K": {"a": 1.9, "b": 1.9, "c": 3.3}, "isotopically_pure_conductivity_W_per_m_K": 2.4, "conductivity_in_100_nm_grains_W_per_m_K": 2.0, "conductivity_by_axis_within_one_100_nm_grain_W_per_m_K": {"a": 1.6, "b": 1.6, "c": 2.8}, "frequency_below_which_heat_is_carried_in_100_nm_grains_cm-1": {"50%": 60, "90%": 470}, "percent_of_heat_by_the_lowest_three_branches_in_100_nm_grains": 60, "lattice_thermal_diffusivity_mm2_per_s": 0.98, "isochoric_heat_capacity_MJ_per_m3_K": 2.4, "heat_carriers": {"median_free_path_nm": 12, "median_speed_km_per_s": 3.0, "median_lifetime_ps": 3.5, "percent_of_heat_capacity_that_carries_half_the_heat": 1.3}, "frequency_below_which_heat_is_carried_cm-1": {"50%": 58, "90%": 298}, "percent_of_heat_by_frequency_cm-1": {"0 to 100": 79, "100 to 200": 9, "200 to 300": 2, "300 to 400": 1, "400 to 500": 1, "500 to 600": 3, "over 600": 4}, "percent_of_heat_by_branch": {"1": 27, "2": 27, "3": 10, "4": 15, "5": 1, "6": 1, "7 to 54": 19}, "modes_that_carry_the_most_heat": [{"branch": 2, "at": "q = (1/7, 0, 0)", "equivalent_wavevectors": 6, "frequency_cm-1": 25, "speed_km_per_s": 3.1, "lifetime_ps": 36, "percent_of_heat": 7.2}, {"branch": 4, "at": "q = (1/7, 0, 1/9)", "equivalent_wavevectors": 12, "frequency_cm-1": 60, "speed_km_per_s": 5.7, "lifetime_ps": 3.7, "percent_of_heat": 4.5}, {"branch": 2, "at": "q = (1/7, 0, 1/9)", "equivalent_wavevectors": 12, "frequency_cm-1": 39, "speed_km_per_s": 3.8, "lifetime_ps": 6.7, "percent_of_heat": 3.3}, {"branch": 4, "at": "q = (1/7, 0, 0)", "equivalent_wavevectors": 6, "frequency_cm-1": 48, "speed_km_per_s": 5.8, "lifetime_ps": 4.5, "percent_of_heat": 3.2}, {"branch": 1, "at": "q = (0, 0, 1/9)", "equivalent_wavevectors": 2, "frequency_cm-1": 17, "speed_km_per_s": 3.2, "lifetime_ps": 60, "percent_of_heat": 3.2}, {"branch": 1, "at": "q = (2/7, 1/7, 1/9)", "equivalent_wavevectors": 24, "frequency_cm-1": 48, "speed_km_per_s": 4.0, "lifetime_ps": 3.4, "percent_of_heat": 2.7}, {"branch": 2, "at": "q = (0, 0, 1/9)", "equivalent_wavevectors": 2, "frequency_cm-1": 20, "speed_km_per_s": 3.0, "lifetime_ps": 56, "percent_of_heat": 2.6}, {"branch": 1, "at": "q = (2/7, 1/7, 0)", "equivalent_wavevectors": 12, "frequency_cm-1": 45, "speed_km_per_s": 4.9, "lifetime_ps": 3.2, "percent_of_heat": 1.8}], "heat_capacity_weighted_anharmonic_linewidth_percent_of_frequency": 3.7, "cubic_forces_at_classical_thermal_displacements_percent_of_harmonic": 18, "four_phonon_percent_of_heat_carrying_phonons_scattering": 14, "tunnelling_percent_of_conductivity": 17}, "structure": {"cell": {"a": 7.033, "c": 6.299}, "sites": [["Sm", "3c", 0.5, 0, 0], ["P", "3d", 0.5, 0, 0.5], ["O", "12k", 0.1382, 0.4454, 0.6832]], "relaxed_in": "r²SCAN", "starting_structure": "a measured one from the Crystallography Open Database"}, "ground_state": {"method": "r²SCAN", "program": "our DFT code", "energy_above_hull_meV_per_atom": 28, "magnetic_order_without_4f_moments": "none"}, "notes_on_the_results": {"notes": ["The conductivity would be 17% higher without four-phonon scattering, and 2% lower in the relaxation-time approximation.", "Our own correction for the longest sound waves, which phono3py's mesh samples poorly, gives 9% of the conductivity.", "The grains' walls are taken to scatter every phonon. The conductivity in grains includes 0.39 W/(m K) of tunnelling, which was calculated again with the walls' scattering added to the modes' widths. The values by axis within one grain include tunnelling.", "Tunnelling isn't calculated again for the mean values without four-phonon scattering and with one isotope of each element, but is held at 0.39 W/(m K).", "By the fitted force constants, the lowest optical mode at Γ is 26 cm⁻¹, moving the atoms mostly perpendicular to c, with 40% of its kinetic energy on O, 39% on Sm and 21% on P; and the lowest mode of the waves that double the cell, at M, is 21 cm⁻¹, moving the atoms mostly perpendicular to c, with 54% of its kinetic energy on Sm, 31% on O and 15% on P. Under 40 cm⁻¹ the fit can be off by tens of cm⁻¹, and can hide a weak instability. A mode can be low because its atoms are heavy, so these shares needn't show which atom is held most loosely.", "A separate calculation of its harmonic spectrum, by frozen waves, found no imaginary mode at its own wavevectors.", "The remaining notes are on the crystal's structure and ground state.", "The crystal's relaxation began in space group P3_121 with 18 atoms in the primitive cell, and ended within 0.03 Å of the higher symmetry of space group P6_422.", "The crystal lies 28 meV per atom above another structure of this formula, a measured one (COD 9001651) in space group P2_1/c."]}, "run_times": {"this_property": ["Drawing of randomly displaced supercells: 2 s on 4 vCPUs (AMD EPYC).", "Our DFT code, r²SCAN single point, 64 runs: from 7 s (72 atoms, 4 k-points) to 20 s (90 atoms, 2×2×2 k-mesh) on 16 vCPUs, summing to 11 min.", "Our DFT code, r²SCAN single point, 18 runs: from 12 s (54 atoms, 2 k-points) to 19 s (54 atoms, 4 k-points) on 4 vCPUs (AMD EPYC), summing to 5.0 min.", "Our DFT code, r²SCAN DFPT permittivity and Born charges with their ground state (18 atoms, 48 k-points): 68 s on 16 vCPUs (AMD EPYC).", "phono3py and FourPhonon, phonon Boltzmann transport with three-phonon scattering and randomly sampled four-phonon processes, after a fit of force constants to given forces (18 atoms, 441 three-phonon q-points): 3.3 min on 16 vCPUs (AMD EPYC).", "Together these used 4.6 vCPU-hours."]}}